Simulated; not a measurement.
{"property": "migration barrier of a dopant or an impurity", "host": "ZnTe", "host_structure": "zinc-blende", "guest": "C", "defect": "interstitial C", "charge": -2, "unpaired_electrons": 0, "choice_of_charge": "A rough first look in r²SCAN tried the charges +4, +2, 0 and −2. This one was taken as the lowest of those over part of the gap. It needn't be the stable one at a given Fermi level.", "definition": "The highest point of the lowest path that was found on which the guest can travel without end in at least one direction, counted from the defect's lowest form (a form is a relaxed local minimum), at a fixed charge and spin. As for diffusion in equilibrium, the path needn't pass through that form, though a guest that starts there has to get out of it first. The guest may take a host atom's site while that atom stays beside it (within 3.3 Å for the lowest form, unless the path has a lower one, and about 4.7 Å on the way, or 0.3 Å more in the larger cell). It leaves out the energy to form the defect, and any trapping at others.", "method": "Plane-wave PAW DFT in our DFT code, on the host's r²SCAN lattice, with the supercell fixed and all atoms free. Forms were relaxed from many starts and joined by climbing-image elastic bands, in r²SCAN at 420 eV, in 64 sites with 2×2×2 k-points. The search then went on from its low forms and hops in 128 sites with one mean-value k-point. In all it took 162 relaxations and 154 bands in r²SCAN. r²SCAN's barrier is from single points on the deciding structures, at 520 eV with 2×2×2 k-points. HSE06's adds to each of those the change from r²SCAN to HSE06 in the 64-site cell, where both relaxed the forms and the bands. HSE06 had no search of its own. The barrier has no spin polarisation. Single points at 420 eV, with the searches' k-points, then tested the lowest form and the highest saddle against r²SCAN's triplet and, if that lay under 2.5 eV above, against a start with opposite spins. Warnings about magnetism can come from those. A charged cell has a uniform background, and no correction, which would nearly cancel in a barrier. There is no zero-point, thermal, spin–orbit or added dispersion term.", "known_errors": "Against measured barriers of interstitials, r²SCAN missed 13 in covalent semiconductors, mostly silicon, by 0.11 eV on average (at worst 0.75 too low); 5 of H, Li and He in TiO₂, SnO₂ and In₂O₃ by 0.42 eV on average (at worst 1.15 too low); and 10 loosely measured ones, most in nitrides, by 0.43 eV on average (at worst 1.15 too low). HSE06 did about as well. None was of a halogen or in HfO₂, ZrO₂ or Al₂O₃, and a measured barrier can include trapping or be along a harder direction. The search can miss a lower form or path. A second one, with other random starts and twice the effort, moved 3 of 97 barriers by over 0.1 eV. VASP, on the same structures, came within 0.02 eV of 18 r²SCAN barriers of closed-shell defects in hosts with a gap, on average, and 0.11 at worst.", "migration_barrier_eV": {"r2SCAN": 0.91, "HSE06": 1.0}, "r2SCAN_barrier_is_for_travel": "in all three dimensions, to within about 0.05 eV", "directions": {"about": "These are r²SCAN's as relaxed, and those by extent count from form A. Directions and planes are in the conventional cell, and stand for their equivalents, which together may span more dimensions than one path does. All but the lowest had a lighter search, and so are upper bounds.", "r2SCAN_barriers_by_extent_of_travel_eV": {"in all three dimensions": 0.84}}, "path": {"about": "Structures and energies here are r²SCAN's as relaxed, before the final single points, and energies count from form A. A letter stands for all of a form's copies by symmetry, and a hop may be taken either way. Up to five of the lowest forms are listed, with those on the path. Other atoms than those named may lie well off their sites. A hop's end can differ from its form's energy, since with few k-points the copies do, and since nearly alike structures count as one form.", "forms": {"A": {"r2SCAN_energy_eV": 0.0, "is": "C 0.7 Å from a site of Te, with a displaced Te atom 2.1 Å from it. Nearest to the guest are 3 Zn at 1.96 to 1.98 Å and 1 Te at 2.13 Å."}, "B": {"r2SCAN_energy_eV": -0.04, "is": "C between the sites. Nearest to the guest are 3 Zn at 1.94 Å and 1 Te at 2.13 Å."}, "C": {"r2SCAN_energy_eV": -0.02, "is": "C 0.9 Å from a site of Te, with a displaced Te atom 2.2 Å from it. Nearest to the guest are 3 Zn at 1.93 to 1.94 Å and 1 Te at 2.19 Å."}, "D": {"r2SCAN_energy_eV": 0.07, "is": "C 0.7 Å from a site of Te, with a displaced Te atom 2.1 Å from it. Nearest to the guest are 3 Zn at 1.95 to 1.98 Å and 1 Te at 2.14 Å."}, "E": {"r2SCAN_energy_eV": 0.08, "is": "C 0.8 Å from a site of Te, with a displaced Te atom 2.2 Å from it. Nearest to the guest are 3 Zn at 1.93 to 1.95 Å and 1 Te at 2.16 Å."}, "F": {"r2SCAN_energy_eV": 0.13, "is": "C between the sites. Nearest to the guest are 3 Zn at 1.94 to 1.95 Å and 1 Te at 2.11 Å."}, "G": {"r2SCAN_energy_eV": 0.14, "is": "C between the sites. Nearest to the guest are 3 Zn at 1.94 to 2.01 Å and 1 Te at 2.08 Å."}, "H": {"r2SCAN_energy_eV": 0.83, "is": "C between the sites. Nearest to the guest are 2 Zn at 1.90 to 1.92 Å and 1 Te at 2.06 Å."}}, "hops": [{"hop": 1, "between": ["F", "F"], "largest_moves": "C by 1.9 Å, Zn by 1.5 Å and Zn by 1.5 Å", "r2SCAN_energies_along_it_eV": [-0.01, 0.0, 0.19, 0.58, 0.17, -0.01, -0.01]}, {"hop": 2, "between": ["E", "F"], "largest_moves": "Zn by 2.4 Å, Zn by 1.4 Å and C by 0.6 Å", "r2SCAN_energies_along_it_eV": [0.08, 0.13, 0.49, 0.78, 0.69, 0.35, 0.11, 0.07]}, {"hop": 3, "between": ["E", "E"], "largest_moves": "Te by 1.6 Å", "r2SCAN_energies_along_it_eV": [0.08, 0.16, 0.28, 0.19, 0.06, -0.01, 0.0]}, {"hop": 4, "between": ["H", "B"], "largest_moves": "Zn by 1.4 Å and C by 0.7 Å", "r2SCAN_energies_along_it_eV": [0.77, 0.85, 0.61, 0.21, 0.03, -0.04], "is_the_highest": true}, {"hop": 5, "between": ["H", "G"], "largest_moves": "Zn by 1.4 Å and C by 0.9 Å", "r2SCAN_energies_along_it_eV": [0.77, 0.83, 0.8, 0.66, 0.27, 0.15]}], "a_sequence_of_hops_that_repeats": [1, 2, 3, 2, 4, 5, 5, 4], "at_the_highest_saddle": "Nearest to the guest are 2 Zn at 1.90 to 1.94 Å and 1 Te at 2.11 Å.", "in_HSE06": "Its value is from another path than this one, which comes close in r²SCAN."}, "r2SCAN_as_relaxed_by_sites_in_the_supercell_eV": {"64": 0.85, "128": 0.88, "64, for the larger cell's form and saddle": 0.86}, "structures": {"about": "The cells are the host's r²SCAN ones. The atoms are those within 4.5 Å of the guest, in Å from it, as r²SCAN relaxed them. The saddle needn't lie beside the lowest form.", "space_group": "F-43m (216)", "conventional_cell_ang": [[6.114, 0.0, 0.0], [0.0, 6.114, 0.0], [0.0, 0.0, 6.114]], "supercell_ang": [[0.0, 12.227, 12.227], [12.227, 0.0, 12.227], [12.227, 12.227, 0.0]], "lowest_form": ["C 0.00 0.00 0.00", "Zn 1.02 -0.97 -1.36", "Zn -0.91 1.53 -0.81", "Zn -1.07 -1.01 1.33", "Te 1.70 0.30 1.26", "Te -2.66 0.33 -2.53", "Te -2.77 -2.77 0.42", "Zn 3.81 1.14 -0.20", "Te 0.17 -2.93 -2.74", "Te 3.17 0.21 -2.57", "Zn 2.18 2.44 2.49", "Te 0.35 3.37 -2.45", "Te -2.57 3.32 0.49", "Te 0.34 -2.56 3.41", "Te -2.58 0.30 3.42", "Te 3.39 -2.70 0.42"], "highest_saddle": ["C 0.00 0.00 0.00", "Zn 1.70 0.36 0.78", "Zn -0.60 1.83 -0.22", "Te -0.13 -1.35 -1.62", "Zn -1.27 -2.47 0.40", "Te 0.24 2.13 2.30", "Zn -1.62 0.33 -2.97", "Te -2.83 -1.06 1.95", "Te -3.00 1.82 -1.28", "Zn -1.27 0.45 3.52", "Te 3.27 1.83 -1.02", "Te 3.35 -1.20 2.02", "Zn 1.82 -2.64 -2.74", "Zn -4.41 0.36 0.38"]}, "warnings_in_any_run_including_those_set_aside": {"cutoff_below_recommended": "The cutoff of 420 eV is below the recommended 500 eV.", "neb_end_point": "The last end point has a residual force of 0.115 eV/Å, so the barrier from this end point is underestimated.", "lost_moment": "An atom or the cell lost its initial magnetic moment.", "barrier_in_doubt": "The path is highest at an end point, so it has no barrier, to the accuracy of force_tolerance."}, "run_times": ["a first look at one charge, with several r²SCAN relaxations side by side, in our DFT code (65 atoms): 1,586 s on 16 vCPUs (AMD EPYC).", "a stretch of the search, which is many r²SCAN relaxations and elastic bands, in our DFT code, 15 runs (65 to 129 atoms): 3,497 to 6,830 s each on 16 vCPUs (AMD EPYC).", "r²SCAN single point, in our DFT code, 2 runs (65 atoms): 87 to 97 s each on 16 vCPUs (AMD EPYC).", "r²SCAN single point, at the higher cutoff and on the finer mesh, in our DFT code, 9 runs (129 atoms): 237 to 267 s each on 16 vCPUs (AMD EPYC).", "relaxations in r²SCAN and then in HSE06, in our DFT code, 3 runs (65 atoms): 452 to 509 s each on 16 vCPUs (AMD EPYC).", "elastic bands in r²SCAN and then in HSE06, with their ends' relaxations, in our DFT code, 6 runs (65 atoms): 571 to 1,395 s each on 32 vCPUs (AMD EPYC).", "HSE06 single point, in our DFT code (65 atoms): 376 s on 16 vCPUs (AMD EPYC).", "r²SCAN single points that test a closed shell against spin-polarised states, in our DFT code (129 atoms): 404 s on 16 vCPUs (AMD EPYC).", "r²SCAN and HSE06 single points that test a closed shell against spin-polarised states, in our DFT code, 2 runs (65 atoms): 2,012 to 2,677 s each on 16 vCPUs (AMD EPYC, Intel Xeon)."]}